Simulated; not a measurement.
{"formula": "K3LaCl6", "space_group": "P2_1/c", "property": "band gap", "method": {"name": "HSE06, without phonons or spin–orbit coupling, but for the values that name the coupling", "program": "dft"}, "notes": ["HSE06's band edges were sought on its k-mesh, at points where the ground state's bands lie at or near their edges, and where its own levels pointed to a narrower gap. So a place that symmetry doesn't fix is usually taken from those bands, and is only rough.", "Coordinates of k are in the reciprocal axes of the conventional cell."], "caution": "The crystal's structure or ground state is in some doubt; see the notes after the results.", "values": {"band_gap_eV": 6.87, "gap_type": "indirect, but nearly direct", "valence_top_at": "zone-boundary point k = (0.5, 0, 0)", "conduction_bottom_at": "near k = (0.33, 0, −0.33)", "least_direct_gap_eV": 6.88, "least_direct_gap_at": "zone-boundary point k = (0.5, 0, 0)", "band_gap_with_spin_orbit_eV": 6.8}, "structure": {"cell": {"a": 7.396, "b": 8.038, "c": 12.614, "beta": 122.54}, "sites": [["K", "2a", 0, 0, 0], ["K", "4e", 0.206, 0.0834, 0.7399], ["La", "2d", 0.5, 0, 0.5], ["Cl", "4e", 0.1345, 0.1768, 0.4407], ["Cl", "4e", 0.2494, 0.7114, 0.4171], ["Cl", "4e", 0.4067, 0.0682, 0.2591]], "relaxed_in": "r²SCAN+rVV10", "starting_structure": "a calculated one from the Alexandria database"}, "ground_state": {"method": "r²SCAN+rVV10", "program": "dft", "energy_above_hull_meV_per_atom": 52, "band_gap_eV": 5.38, "magnetic_order": "none"}, "notes_on_the_results": {"notes": ["The gap with spin–orbit coupling is HSE06's, less the 0.07 eV that the coupling takes from the gap in r²SCAN on this structure.", "The remaining notes are on the crystal's structure and ground state.", "Learned potentials relaxed some other structures of this formula and put them higher, and DFT didn't calculate them, so one may still be lower."], "on_the_method": {"known_error": "In our tests on 19 halides to which it gave over 6 eV, HSE06 was 2 eV narrower than the measured gap on average."}}, "run_times": {"this_property": ["HSE06 single point with band energies (20 atoms, 12 k-points, bands at 7 k-points): 43 s on 16 vCPUs (Intel Xeon).", "r²SCAN single point (20 atoms, 18 k-points): 13 s on 4 vCPUs (Intel Xeon).", "r²SCAN single point (20 atoms, 72 k-points): 10 s on 16 vCPUs (Intel Xeon).", "r²SCAN single point with band energies, 3 runs (20 atoms, 18 k-points): from 8 s (bands at 15 k-points) to 31 s (bands at 70 k-points) on 16 vCPUs (Intel Xeon), summing to 67 s.", "r²SCAN+SOC single point with band energies (20 atoms, 18 k-points, with a search for the band edges over many further k-points): 24 s on 16 vCPUs (Intel Xeon).", "Together these used 39 vCPU-minutes.", "Of these, the runs added for a study of the band edges with spin–orbit coupling (methods run: r²SCAN, r²SCAN+SOC) used 28 vCPU-minutes.", "A calculation may also rest on runs that weren't added for it."]}}